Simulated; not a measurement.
{"formula": "KSrIrO3", "space_group": "C2/m", "property": "band gap", "method": {"name": "HSE06, without phonons or spin–orbit coupling", "program": "dft", "known_error": "In our tests HSE06 left no gap in two magnets that are measured to have one of about 1 eV or more."}, "notes": ["The calculation keeps the crystal's symmetry, so it could miss a gap that needs orbitals or charges to order, or atoms to pair.", "Spin–orbit coupling, which is left out, can open a gap in a partly filled 4d or 5d shell.", "An atomic sphere holds only a third to three quarters of a 4d or 5d ion's spin.", "The remaining notes are on the crystal's structure and ground state.", "Without a U, r²SCAN can turn an insulating oxide or halide with moments into a metal.", "The magnetic orders were compared without spin–orbit coupling, which is strong on Ir, and can change which is lowest.", "r²SCAN can give a metal moments that are too large, or that the real one lacks, and can choose the wrong order."], "values": {"band_gap_eV": 0.0, "sizes_of_the_largest_moments_within_atomic_spheres_μB": {"Ir": 0.91, "O": 0.23}}, "structure": {"cell": {"a": 13.386, "b": 3.926, "c": 7.738, "beta": 106.34}, "sites": [["K", "4i", 0.1442, 0, 0.0665], ["Sr", "4i", 0.1524, 0, 0.5801], ["Ir", "4i", 0.4961, 0, 0.7283], ["O", "4i", 0.0042, 0, 0.2798], ["O", "4i", 0.3444, 0, 0.6425], ["O", "4i", 0.354, 0, 0.206]], "relaxed_in": "r²SCAN", "starting_structure": "a calculated one from the Alexandria database"}, "ground_state": {"method": "r²SCAN", "program": "dft", "energy_above_hull_meV_per_atom": 42, "band_gap_eV": 0.0, "band_gap_with_spin_orbit_eV": 0.0, "magnetic_order": "antiferromagnetic"}, "run_times": {"this_property": ["HSE06 single point with band energies, 2 runs (24 atoms, 48 k-points, bands at 8 k-points, spin-polarised): 75 to 80 s each on 32 vCPUs (Intel Xeon).", "PBEsol+U single point, 4 runs (24 atoms, 12 k-points, spin-polarised): 19 to 24 s each on 4 vCPUs (Intel Xeon), summing to 84 s.", "PBEsol+U search for the lowest filling of the orbitals (24 atoms, 12 k-points, spin-polarised, light settings): 4.1 min on 4 vCPUs (Intel Xeon).", "Together these used 1.7 vCPU-hours."]}}